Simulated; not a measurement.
{"formula": "In2Te2Se", "space_group": "Cc", "property": "point defect", "of": {"defect": "Se vacancy"}, "method": {"name": "DD-RSH-CAM supercell at one k-point, with the atoms held where r²SCAN+rVV10 left them after a search in PBEsol, and corrected for its size", "program": "VASP 6.6.1, with our DFT code for the band gap and the permittivities, and pydefect 0.10.1 for the correction", "known_error": "Seven anion vacancies' levels were 0.2 eV from measured ones on average."}, "notes": ["Charges from +2 to −2 were calculated, in a supercell of 50 atoms whose images lie 12.2 Å apart. There, at one mean-value k-point, away from Γ, VASP relaxed 13 defect structures with PBEsol, and then, with r²SCAN+rVV10, the best at each charge that the defect held. A relaxation stops, often at its first step in the second functional, once it is predicted to gain under 4 meV more in the first or 8 meV in the second, and that gain is counted. One that runs out of steps may have up to 50 meV left. The size correction (after Kumagai and Oba) uses a static permittivity of 10.8 to 15.1 by axis.", "VASP then ran DD-RSH-CAM on four of the defect's structures and on the perfect cell, with the atoms held. Those are the states that were stable in r²SCAN or might become so, and the hybrid hasn't tested any other charge. The valence-band top is the perfect cell's highest level, moved by r²SCAN's step from its k-point to the true top, and the gap of 1.9 eV is DD-RSH-CAM's by our DFT code. These values leave out spin–orbit coupling, which narrows the ground state's gap by 0.17 eV. DD-RSH-CAM's share of exact exchange falls from 100% at short range to 12% at long range, which is the inverse of the crystal's electronic permittivity, and is half way between at 0.4 Å.", "Only the nearest neighbours are listed, so longer bonds may be left out.", "The remaining notes are on the crystal's structure and ground state.", "The gap in r²SCAN+rVV10 is typically 20 to 30% too narrow, by our tests.", "With spin–orbit coupling a gap in r²SCAN+rVV10 is usually too narrow, so it needn't be nearer the real one than the gap without."], "caution": "Some of these results are doubtful; see the notes after them.", "values": {"host_band_gap_eV": 1.94, "stable_charges": null, "transition_levels": [{"charges": "+2/0", "above_valence_band_eV": null, "below_conduction_band_eV": null}, {"charges": "0/-2", "above_valence_band_eV": null, "below_conduction_band_eV": null}]}, "structure": {"cell": {"a": 7.445, "b": 12.829, "c": 7.536, "beta": 109.44}, "sites": [["In", "4a", 0, 0.0895, 0], ["In", "4a", 0.046, 0.2575, 0.5094], ["Te", "4a", 0.1494, 0.2773, 0.9034], ["Te", "4a", 0.1939, 0.076, 0.3937], ["Se", "4a", 0.1397, 0.4185, 0.3629]], "relaxed_in": "r²SCAN+rVV10", "starting_structure": "a calculated one, made by putting other elements into a structure from the Materials Project or the Crystallography Open Database and relaxing it with the learned potential PET-OMat"}, "ground_state": {"method": "r²SCAN+rVV10", "program": "our DFT code", "energy_above_hull_meV_per_atom": 11, "magnetic_order": "none"}, "notes_on_the_results": {"notes": ["As the Fermi level rises through the gap, the defect's charge seems to go from +2 to 0, then −2. (+2/0) isn't settled: at a charge of +1, not every starting structure settled in the search for a distortion that traps its electron. Whatever that state's energy, the charges +2 and 0 cross 0.24 eV above the valence-band top and 1.70 eV below the conduction-band bottom. The charge of 0 may not be stable at all, since the state at a charge of +1 may lie lower. (0/−2) isn't settled, and came out 1.78 eV above the valence-band top and 0.16 eV below the conduction-band bottom. It takes more than one electron at once, but there the charge −1 lies 0.01 eV higher, so near that a negative U isn't shown.", "Counting from the valence-band top, the study from r²SCAN+rVV10's energies, in HSE06's gap of 1.7 eV, has (0/−1) at 1.48 eV; (−1/−2) at 1.55 eV. That puts (0/−1) 0.21 eV and (−1/−2) 0.14 eV below HSE06's conduction-band bottom.", "At a charge of +2, one In atom nearby moves 1.0 Å away from the site, and then has 3 Te at 2.72 to 2.76 Å, while one other In atom moves 0.8 Å away from the site. At a charge of 0, its 2 nearest In (at first 2.54 Å away) move about 0.4 Å inwards. At a charge of −2, its 2 nearest In (at first 2.54 Å away) move about 0.65 Å inwards.", "That near the conduction-band bottom, and at so high a charge, (0/−2) may not lie in the gap at all, given the error of the correction for the cell's size. Not every starting structure settled in the search for a distortion that traps an electron at a charge of +2, so a lower state at a charge of +1 may have been missed."]}, "run_times": {"this_property": ["Our DFT code, r²SCAN DFPT permittivity and Born charges with their ground state (10 atoms, 84 k-points, 288-point k-mesh for the density and further k-points of its own for the field's response): 2.4 min on 16 vCPUs (AMD EPYC).", "Our DFT code, RPA@r²SCAN dielectric matrix at one q-point with its ground state (10 atoms, 3 k-points, 1,416 empty bands, 150 eV screening cutoff): 56 s on 16 vCPUs (AMD EPYC).", "Our DFT code, DD-RSH-CAM single point (10 atoms, 60 k-points): 2.7 min on 32 vCPUs (AMD EPYC).", "Our DFT code, DD-RSH-CAM's screened stand-in single point with band energies (10 atoms, 60 k-points, bands at 3 k-points): 4.4 min on 32 vCPUs (Intel Xeon).", "Our DFT code, r²SCAN single point, 2 runs (10 atoms): 18 s (3×3×3 k-mesh) and 29 s (5×5×5 k-mesh) on 4 vCPUs.", "Our DFT code, r²SCAN single point with band energies, 3 runs (10 atoms): from 8 s (3×3×3 k-mesh, bands at 5 k-points) to 52 s (3×3×3 k-mesh, bands at 76 k-points) on 4 vCPUs, summing to 79 s.", "Our DFT code, HSE06 single point with band energies (10 atoms, 60 k-points, bands at 3 k-points): 2.7 min on 32 vCPUs (Intel Xeon).", "Our DFT code, r²SCAN DFPT Γ-point phonons, permittivity and Born charges with their ground state (10 atoms, 84 k-points, 135-point k-mesh for the density and further k-points of its own for the field's response): 7.0 min on 4 vCPUs (AMD EPYC).", "pydefect, finite-size charge corrections, 19 runs: 2 to 7 s each on 4 vCPUs, summing to 51 s.", "Its runs, timed or not, include those on the perfect crystal, and the semilocal search for the defect's structures."]}}